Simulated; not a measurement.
{"step": "RhI3* → RhI2* + I*", "face": "RhAl(110)", "about": "Part of a network of reactions for the thermal atomic layer deposition of RhAl on itself. The slab was cut from the crystal at rev-vdW-DF2's lattice (a = 2.990 Å), and is 6.4 Å thick, with its lowest 50% of atoms held and Al and Rh outermost. In rev-vdW-DF2 it had the lowest surface energy of 8 endings of 5 low-index faces that aren't polar, each in its smallest cell, at chemical potentials midway between those of the film's equilibria with its two neighbouring solids. In rev-vdW-DF2's tests of this slab with Cl, CO and an adatom, a finer k-mesh than the energies' moved an energy of adsorption by up to 0.04 eV (2.3%), a wider cell (where the site was the same) by 0.009 eV (0.5%), and more held layers by 0.06 eV (3.7%), where the percentages are of those energies' mean size.", "method": "Plane-wave PAW DFT in our DFT code. rev-vdW-DF2 made the structures and vibrations, from starts that learned potentials proposed, and r²SCAN+rVV10, optB88-vdW and RPBE are single points on those structures. optB88-vdW is close kin to rev-vdW-DF2, so their agreement shows little, and RPBE has no dispersion, so it binds large fragments too weakly. A star marks what is adsorbed. Each fragment is alone in its cell on a clean face, where a film that grows is crowded and rough. Energies are electronic, with no zero-point energy unless they say so. The slab is Al32Rh32, with its lowest 32 atoms held, in a cell of 1.01 nm² by 22.5 Å, with a dipole correction. Its k-mesh is 2×2 shifted for structures and 3×3 for energies, which are extrapolated from a Gaussian smearing of 0.2 eV. Each energy had a search for lower electronic states. rev-vdW-DF2's also tested for a magnet, and the other methods have spin only where it found one. Wavenumbers are with the slab held still, so by the reduced mass the stretch of a bond to one of its atoms is too low, by up to about half where that atom is much the lighter. Reactants and products are each at their lowest found, and apart, from runs that aren't among those timed here. Free molecules and solids were relaxed in rev-vdW-DF2 too, in cells and meshes of their own, and each method has one cutoff for them and the slab. Atoms count as bonded within 1.22 times the sum of their covalent radii plus 0.1 Å, and hollows of different stacking aren't told apart.", "search": "The learned potential PET-MAD began 18 scans and 40 guesses with the bonds half made, and refined the lowest, which it also tried at 24 other places. Another learned potential climbed from 32 copies of the lowest tops. DFT tried 2 of the lowest paths, and a lower one may exist. Moves between sites and conformers are taken to be faster than the step. One calculator jumped between all these structures, which is the likely cause of any warning on its trajectory's energy.", "known_errors": ["Against 15 barriers of small molecules on Ru, Rh, Ir and NiAl, derived from measurements (three are those of functionals that match molecular beams, one of them RPBE), the mean absolute error was 0.41 eV (46% of the mean size) in rev-vdW-DF2, 0.50 (55%) in r²SCAN+rVV10, 0.35 (39%) in optB88-vdW and 0.16 (18%) in RPBE. On average rev-vdW-DF2 put the 7 from the gas 0.56 eV (77%) too low, the 5 splittings on the surface 0.29 eV (31%) too low and the 3 recombinations 0.28 eV (22%) too high. In rev-vdW-DF2, 29 differences between them of over 0.2 eV (0.87 on average) were 58% off, and 86% had the right sign. So rev-vdW-DF2 missed our pass mark (0.2 eV and 25%, with differences under 50% off and 85% right in sign). RPBE met it. Trends between faces are barely tested. No measured case had a halogen, a precursor or a large ligand, or was on Mo or a silicide.", "In all 26 whole reactions that were checked against tabulated enthalpies (of metal halides, carbonyls and RuO₄), all four methods put the way from the gaseous precursor to the film too far uphill, by a mean 1.6 to 1.9 eV a molecule (47% to 57% of the mean size). Their spread doesn't show this error, and how it's shared among the steps is unknown.", "A random 162 steps were searched again on PET-MAD alone, about three times as hard and from another seed. In rev-vdW-DF2 its top was over 0.1 eV lower (about 14% of a typical barrier) in 24, and that much higher in 11. Only 10 of the lower ones were converged saddles that lead to the products, and those were at most 0.5 eV lower.", "As a test of the program alone, VASP made r²SCAN+rVV10 single points on the same structures for 1099 steps of smaller fragments without spin. Its barriers differed from our DFT code's by a mean 0.004 eV (0.6% of their mean size), and by at most 0.03."], "outcome": "The top is a saddle that was converged on DFT's forces, with a negative curvature along its mode. DFT relaxations from its two sides gave the structures before and after it. Those could stop at 0.05 eV/Å, so either may be a shelf and no true minimum.", "top_above_the_reactants_eV": {"rev-vdW-DF2": 0.09, "r²SCAN+rVV10": 0.1, "optB88-vdW": 0.06, "RPBE": 0.07, "range": "0.04 eV, of values near zero (0.04 eV without RPBE)"}, "top_above_the_free_molecule_eV": {"rev-vdW-DF2": -6.14, "r²SCAN+rVV10": -6.64, "optB88-vdW": -5.99, "RPBE": -4.3, "range": "2.34 eV, 41% of their mean size (0.65 eV without RPBE)", "signs": "agree"}, "reaction_energy_eV": {"rev-vdW-DF2": -0.23, "r²SCAN+rVV10": -0.27, "optB88-vdW": -0.22, "RPBE": -0.34, "range": "0.12 eV, 45% of their mean size (0.05 eV without RPBE)", "signs": "agree"}, "rates": {"about": "By transition-state theory, at kT/h over the highest in free energy of the top and the two sides, with no tunnelling, diffusion or count of equivalent paths. Where two fragments meet, a constant is per site, and is to be multiplied by both coverages. The adsorbate's atoms vibrate harmonically on a rigid slab, with imaginary modes and those under 50 cm⁻¹ raised to that, which understates the entropy of what is loosely bound.", "°C": [200, 300, 400], "forward": {"rev-vdW-DF2_zero_point_change_to_the_top_eV": 0.0, "rev-vdW-DF2_prefactor_over_the_top_at_300_°C_per_s": "2.0e+12", "log10_rate_constant_per_s": {"rev-vdW-DF2": [11.4, 11.6, 11.7], "r²SCAN+rVV10": [11.3, 11.5, 11.6], "optB88-vdW": [11.6, 11.8, 11.8], "RPBE": [11.6, 11.7, 11.8], "range": [0.3, 0.3, 0.2], "range_without_RPBE": [0.3, 0.3, 0.2]}}, "backward": {"rev-vdW-DF2_zero_point_change_to_the_top_eV": -0.01, "rev-vdW-DF2_prefactor_over_the_top_at_300_°C_per_s": "1.7e+12", "log10_rate_constant_per_s": {"rev-vdW-DF2": [8.9, 9.5, 9.9], "r²SCAN+rVV10": [8.4, 9.1, 9.5], "optB88-vdW": [9.2, 9.8, 10.1], "RPBE": [7.9, 8.7, 9.2], "range": [1.3, 1.1, 0.9], "range_without_RPBE": [0.8, 0.7, 0.6]}}, "from_the_gas": {"about": "Of an ideal gas that is trapped at every collision, and then either leaves or takes this step, on 15 sites a nm².", "collisions_per_site_and_s_at_10_Pa": [3700.0, 3300.0, 3100.0], "log10_chance_per_collision": {"rev-vdW-DF2": [0.0, 0.0, 0.0], "r²SCAN+rVV10": [0.0, 0.0, 0.0], "optB88-vdW": [0.0, 0.0, 0.0], "RPBE": [0.0, 0.0, 0.0], "range": [0.0, 0.0, 0.0], "range_without_RPBE": [0.0, 0.0, 0.0]}}}, "in_rev-vdW-DF2": {"apart": {"RhI3*": "Rh to 2 Al and 2 Rh; I to 1 Al and 1 Rh; I to 1 Al and 2 Rh (×2)", "RhI2*": "Rh to 2 Al and 2 Rh; I to 1 Al and 2 Rh (×2)", "I*": "I to 1 Al and 2 Rh"}, "along_the_path": {"before": {"eV_against_the_top_on_the_structures_mesh": -0.06, "parting_Rh1–I2_Å": 2.82, "bonded": "Rh to 2 Al and 2 Rh; I to 1 Al and 1 Rh; I to 1 Al and 2 Rh (×2)"}, "top": {"eV_against_the_top_on_the_structures_mesh": 0.0, "parting_Rh1–I2_Å": 3.27, "bonded": "Rh to 2 Al and 2 Rh; I to 1 Rh; I to 1 Al and 2 Rh (×2)"}, "after": {"eV_against_the_top_on_the_structures_mesh": -0.4, "parting_Rh1–I2_Å": 4.79, "bonded": "Rh to 2 Al and 2 Rh; I to 1 Al and 2 Rh (×3)"}}, "at_the_top": {"bonds_to_the_slab_Å": {"Rh1–Al(s)": [2.35, 2.42], "Rh1–Rh(s)": [2.9, 2.91], "I2–Rh(s)": [2.71], "I3–Rh(s)": [2.84, 2.86], "I3–Al(s)": [3.17], "I4–Rh(s)": [2.8, 2.95], "I4–Al(s)": [3.15]}, "own_bonds_Å": {"Rh1–I3": 2.67, "Rh1–I4": 2.68}, "bader_charge_e": -1.48, "bader_charges_e": {"Rh1": -0.85, "I2": -0.29, "I3": -0.16, "I4": -0.18}, "work_function_eV": {"clean": 5.05, "with_it": 4.88}, "d_band_centre_of_the_bonded_atoms_when_clean_eV": -1.61, "largest_move_of_a_slab_atom_Å": 0.17, "wavenumbers_cm-1": "35i 33 40 53 60 89 94 106 111 114 162 177", "structure_Å": "Rh1 0.00 0.00 1.74; I2 2.85 1.43 2.47; I3 -1.01 2.40 2.30; I4 0.62 -2.54 2.33; Al(s) 0.87 1.11 -0.14; Al(s) -1.04 -1.28 -0.02; Rh(s) -1.86 1.19 -0.14; Rh(s) 1.70 -1.40 -0.17; Rh(s) 3.44 1.09 -0.15; Al(s) -2.74 3.62 -0.07; Rh(s) -0.12 3.54 -0.14; Rh(s) -0.04 -3.73 -0.11"}}, "notes": ["No barrier was sought between the gas and its adsorbed state."], "run_times": ["a search for a fragment's poses with the learned potential PET-MAD (68 atoms): 190 s on 16 vCPUs (AMD EPYC).", "a search for a step's saddles with the learned potential PET-MAD (68 atoms): 512 s on 16 vCPUs (Intel Xeon).", "rev-vdW-DF2 search for a saddle and its ends in our DFT code, with the learned potential PET-MAD choosing the steps (68 atoms): 303 s on 16 vCPUs (AMD EPYC).", "rev-vdW-DF2 relaxation of a slab in our DFT code (64 atoms): 21 s on 16 vCPUs (AMD EPYC).", "rev-vdW-DF2 single point on a slab in our DFT code, with a search for lower electronic states, 3 runs (64 to 68 atoms): 12 to 198 s each on 16 vCPUs (AMD EPYC).", "r²SCAN+rVV10 single point on a slab in our DFT code, with a search for lower electronic states, 2 runs (64 to 68 atoms): 55 to 83 s each on 16 vCPUs (AMD EPYC).", "optB88-vdW single point on a slab in our DFT code, with a search for lower electronic states, 2 runs (64 to 68 atoms): 19 to 27 s each on 16 vCPUs (AMD EPYC).", "RPBE single point on a slab in our DFT code, with a search for lower electronic states, 2 runs (64 to 68 atoms): 16 to 40 s each on 16 vCPUs (AMD EPYC, Intel Xeon).", "searches for saddles and their ends with a learned potential, and not DFT (68 atoms): 12 s on one shared H100.", "rev-vdW-DF2 force constants of an adsorbate by finite differences in our DFT code (68 atoms): 286 s on 16 vCPUs (Intel Xeon)."]}